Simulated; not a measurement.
{"formula": "MnCmTeO6", "space_group": "C2/c", "property": "altermagnetism and spin splitting", "method": {"name": "r²SCAN+U (U = 1.7 eV on Mn)", "program": "dft", "known_error": "Its classing of a given order agreed with a second analysis for all 137 antiferromagnets in our tests, so it is as sure as the calculated order and structure."}, "notes": ["These values belong to the calculated collinear order, which may well not be the real one, and another order would have others.", "The values leave out spin–orbit coupling.", "The remaining notes are on the crystal's structure and ground state.", "Nearly all the compounds of Cm from which the hull is built are copies of like elements' compounds, so a missing competing phase is likelier than usual.", "In our tests on oxides, the gap in r²SCAN with a U missed measured ones by 0.5 eV on average, and was about as often too wide as too narrow.", "r²SCAN+U can choose the wrong magnetic order, or give one to a crystal that really has none.", "With a U, an order of the d orbitals can distort a crystal far more than it really does."], "structure": {"cell": {"a": 5.322, "b": 8.799, "c": 10.061, "beta": 91.56}, "sites": [["Mn", "4e", 0, 0.3286, 0.25], ["Cm", "4a", 0, 0, 0], ["Te", "4e", 0, 0.6652, 0.25], ["O", "8f", 0.1304, 0.4962, 0.3562], ["O", "8f", 0.1604, 0.1932, 0.8652], ["O", "8f", 0.192, 0.1752, 0.3509]], "relaxed_in": "r²SCAN+U (U = 1.7 eV on Mn)", "starting_structure": "a guess, made by putting other elements into another crystal's structure, with its cell estimated from like compounds, by learned potentials and a fit to DFT's volumes"}, "values": {"is_altermagnet": false, "largest_spin_moment_within_a_sphere_μB": 6.43, "best_other_order_less_best_altermagnet_meV_per_magnetic_atom": -2.2}, "ground_state": {"method": "r²SCAN+U", "program": "dft", "energy_above_hull_meV_per_atom": 0, "magnetic_order": "antiferromagnetic"}, "notes_on_the_results": {"notes": ["In the calculated order, spins are opposed in half of the Cm–Mn pairs at 3.83 Å and in none at 3.91 Å. The real crystal's pattern can be another.", "It isn't an altermagnet, since a translation takes one spin's atoms to the other's, which makes the two spins' bands the same at every k-point. Of the orders that were searched, the best altermagnet lies 2.2 meV per Mn or Cm atom higher. That compares the best order of each sort on the structure and k-points of the search's rougher runs, and so leaves out what each gains by relaxing.", "The remaining notes are on the crystal's structure and ground state.", "The crystal's relaxation began in space group P-31c with 18 atoms in the primitive cell, and didn't keep that symmetry."]}}